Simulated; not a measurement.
{"formula": "Sc2W3O12", "space_group": "Pbcn", "property": "large polarons", "method": {"name": "r²SCAN, by Fröhlich's model and Feynman's solution of it, from the band masses, the Born charges and the vibrations at Γ", "program": "dft", "known_error": "In our tests on six simple semiconductors and halides, the electrons' coupling lay within 20% of the value that follows from measurements in five (listed by Devreese, arXiv:cond-mat/0004497) and was half of it in CuCl (whose measured phonon we took from memory), and holes, edges of d or f bands and compounds of Pb, Bi or Po weren't tested."}, "notes": ["Spin–orbit coupling is left out. Where an edge is made of the levels of W, other than s levels, it can change that carrier's mass severalfold, and the other values change with the mass.", "Masses are in electron masses, at the polar phonons' energy from each band edge, and α is the Fröhlich coupling. The model leaves out short-range forces, which can trap a carrier whatever its α.", "Here k is in the reciprocal vectors of the cell that is given.", "The remaining notes are on the crystal's structure and ground state.", "In a wide-gap oxide of Ti, V, Nb, Ta, Mo or W, the gap in r²SCAN is typically 0 to 15% below the measured edge of absorption, by our tests."], "caution": "Some of these results are doubtful; see the notes after them.", "structure": {"cell": {"a": 13.365, "b": 9.621, "c": 9.718}, "sites": [["Sc", "8d", 0.119, 0.2493, 0.0342], ["W", "4c", 0, 0.9755, 0.25], ["W", "8d", 0.1444, 0.3959, 0.3809], ["O", "8d", 0.0275, 0.3216, 0.4247], ["O", "8d", 0.0604, 0.1301, 0.8742], ["O", "8d", 0.0904, 0.0828, 0.1689], ["O", "8d", 0.1397, 0.4219, 0.9081], ["O", "8d", 0.1692, 0.3634, 0.2044], ["O", "8d", 0.2392, 0.3212, 0.4853]], "relaxed_in": "r²SCAN", "starting_structure": "a measured one from the Crystallography Open Database"}, "values": {"electron_frohlich_coupling": 3.81, "electron_polaron_binding_meV": 285, "electron_polaron_mass_m_e": 4.8, "hole_frohlich_coupling": 6.52, "hole_polaron_binding_meV": null, "hole_polaron_mass_m_e": null, "mean_longitudinal_polar_phonon_meV": 71}, "ground_state": {"method": "r²SCAN", "program": "dft", "energy_above_hull_meV_per_atom": 0, "magnetic_order": "none"}, "notes_on_the_results": {"notes": ["ε∞ is 3.01 and ε₀ is 7.55, and 1/ε∞ − 1/ε₀, as a mean over directions, is 0.200. The longitudinal polar modes that screen most lie between 42 and 123 meV.", "Electrons, at the zone-boundary point k = (0, 0.5, 0): the conductivity mass is 1.5, and α uses ⟨√m⟩² = 1.7, over 2 bands. Summed over the polar modes, α is 3.81, and with a mean phonon of 71 meV the length √(ħ/2mω) is 5.6 Å. The polaron is bound by 285 meV, and its mass is 4.8. With the band's anisotropy, the coupling adds to the polaron's mass, to first order, as α = 4.81 would in a round band. The bands' mixing, which is left out, would make the polaron heavier. By direction and band, the masses run from about 0.88 to 13 or more, so one mass stands for them only roughly. So heavy a carrier, with so short a length, may really be a small polaron, which this model doesn't describe. Another valley at a point near k = (0, 0.02, 0.48), 0.08 eV further from the gap, is left out.", "Holes, at Γ: the conductivity mass is 7.8, and α uses ⟨√m⟩² = 5.1, over 2 bands. Summed over the polar modes, α is 6.52, and with a mean phonon of 71 meV the length √(ħ/2mω) is 3.3 Å. The polaron is bound by 525 meV, and its mass is 84. The bands' mixing, which is left out, would make the polaron heavier. By direction and band, the masses run from about 3.2 to 12 or more, so one mass stands for them only roughly. The polaron's binding and mass count as no value, since so strongly coupled a carrier may well trap itself and hop, which a large polaron's model doesn't describe.", "Each band within 0.12 eV of an edge is calculated out to 0.4 Å⁻¹ from it, and interpolated smoothly between the calculated directions. The conductivity mass is from the carriers' mean squared speed in those bands, by Boltzmann's weights. Their kT is set to two fifths of the phonons' energy, so that a parabolic band's current would be carried at that energy.", "For the coupling and the range of masses, a band is taken as a parabola in each direction, which understates α and the polaron's mass where it flattens further out. Where it doesn't reach the phonons' energy, the parabola is fitted where it comes nearest to that, and is rough. In the coupling, a split-off band counts by its Boltzmann factor at 300 K, or is left out if it's over 0.04 eV away and flat in some direction. A polaron's mass is the conductivity mass times the factor that Feynman's whole solution gives for the ellipsoid that best fits its band."]}, "run_times": {"this_property": ["r²SCAN DFPT Γ-point phonons, permittivity and Born charges with their ground state (68 atoms, 8 k-points, further k-points of its own for the field's response): 5.4 min on 16 vCPUs (AMD EPYC).", "r²SCAN single point with band energies, 6 runs (68 atoms, 8 k-points): from 19 s (bands at 10 k-points) to 5.3 min (bands at 169 k-points) on 16 vCPUs, summing to 9.0 min.", "r²SCAN single point with band energies, 3 runs (68 atoms, 8 k-points): from 54 s (bands at 5 k-points) to 3.0 min (bands at 8 k-points) on 4 vCPUs (Intel Xeon), summing to 5.1 min.", "Together these used 4.2 vCPU-hours."]}}